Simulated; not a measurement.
{"formula": "Y4CoAl", "space_group": "C2/c", "property": "relaxed structure and formation energy", "method": {"name": "r²SCAN", "program": "dft", "known_error": "On magnetic metals in our tests, it missed measured formation enthalpies by 0.08 eV per atom and volumes by 2% on average. Its competing phases and elements may have used any of our builds. Put on one zero, their energies agreed within 0.13 meV per atom in nine of ten, but about one magnetic run in fifty ended in another state."}, "notes": ["A learned potential took the relaxation's first steps, and DFT finished it. No distortion of lower symmetry was looked for, except any that an order of spins or orbitals brings, so the crystal may be unstable against one.", "The hull is built from a list of measured and predicted phases of these elements, in the same method. Most of those were relaxed by a learned potential and then loosely by DFT, which in a few left the potential's cell as it was.", "In our tests the cohesive energies of 22 transition metals missed by 0.4 eV per atom on average, and a compound carries its elements' errors in proportion.", "The states at the Fermi level are averaged over about 0.1 eV.", "A label such as Y1 counts that element's sites, in the structure's order.", "The formation energy is relative to hcp Y (ferromagnetic in r²SCAN, unlike the real metal; the moments lower that metal by about 40 meV per Y atom), ferromagnetic fcc Co (lower in r²SCAN than its usual form) and fcc Al.", "r²SCAN puts the magnetic metals Cr, Fe and Co too low in energy beside many of their compounds, so one that has been made can seem unstable, most of all where that element is among its competing phases. In our tests, the formation energies of CoSb, Co₂P, Zr₂Co, HfCo₂, FeGe, FeSi and Cr₃Si lay about 0.1 to 0.2 eV per atom above measured ones, but those of Pt's alloys with Cr or Fe (CrPt₃, FePt, FePt₃ and Fe₃Pt) lay about as far below.", "r²SCAN can give a metal moments that are too large, or that the real one lacks, and can choose the wrong order."], "caution": "Some of these results are doubtful; see the notes after them.", "values": {"formation_energy_eV_per_atom": -0.154, "energy_above_hull_meV_per_atom": 69, "cohesive_energy_eV_per_atom": 4.29, "band_gap_eV": 0.0, "states_at_fermi_level_per_eV_per_atom": 0.76, "unenhanced_sommerfeld_coefficient_mJ_per_K2_per_mol_of_atoms": 1.8, "density_g_per_cm3": 4.63, "volume_Å3_per_atom": 26.42, "magnetic_order": "antiferromagnetic", "kind_of_order_is_decided_in_this_method": true, "net_moment_μB_per_formula_unit": 0.0, "dimensions_of_bonding": 3, "is_polar": false, "nearest_neighbours_Å": {"Y–Co": 2.76, "Y–Al": 3.12}, "neighbours": {"Y1": "2 Co at 2.76 and 2.79 Å (67° apart), 2 Al at 3.16 and 3.26 Å and 7 Y at 3.36 to 3.69 Å", "Y2": "2 Co at 2.90 and 3.03 Å, 3 Al (1 at 3.12, 1 at 3.26 and 1 at 3.91 Å) and 8 Y at 3.41 to 3.84 Å", "Co": "8 Y at 2.76 to 3.03 Å and 2 Co at 3.07 Å", "Al": "10 Y (8 at 3.12 to 3.26 and 2 at 3.91 Å)"}, "lowest_mixture_of_other_formulas": [{"formula": "Y8CoAl3", "space_group": "P6_3mc", "share_of_atoms": 0.571, "formation_energy_eV_per_atom": -0.295, "structure_is_by_analogy": true}, {"formula": "Y12Co5Al", "space_group": "Immm", "share_of_atoms": 0.429, "formation_energy_eV_per_atom": -0.127, "structure_is_from": "Alexandria"}], "energy_above_that_mixture_meV_per_atom": 69}, "structure": {"cell": {"a": 8.524, "b": 12.68, "c": 6.144, "beta": 107.29}, "sites": [["Y", "8f", 0.1068, 0.1687, 0.0447], ["Y", "8f", 0.2128, 0.4226, 0.3995], ["Co", "4e", 0, 0.0015, 0.25], ["Al", "4e", 0, 0.6251, 0.25]], "relaxed_in": "r²SCAN", "before_relaxation": {"source": "a calculated one from the Alexandria database", "space_group": "C2/c", "cell": {"a": 8.627, "b": 12.594, "c": 6.008, "beta": 107.03}, "sites": [["Y", "8f", 0.108, 0.1655, 0.0431], ["Y", "8f", 0.2087, 0.4195, 0.3967], ["Co", "4e", 0, 0.001, 0.25], ["Al", "4e", 0, 0.6241, 0.25]]}}, "notes_on_the_results": {"notes": ["Another structure of this formula, one from OQMD in space group F-43m, lies 53 meV per atom below the crystal. That structure has a formation energy of −0.207 eV per atom and 24.8 Å³ per atom, and is listed with 24 atoms in its primitive cell. On its own mesh of k-points, that structure's gap is zero in r²SCAN."]}, "run_times": {"relaxation_and_ground_state": ["The learned potential PET-OMat, first guess at the structure, which DFT may not use (12 atoms): 6 s on 4 vCPUs (AMD EPYC).", "r²SCAN single point, 2 runs (12 atoms): 31 s (120 k-points, light settings) and 34 s (30 k-points, spin-polarised) on 4 vCPUs (Intel Xeon).", "r²SCAN single point, 12 runs (spin-polarised): from 15 s (12 atoms, 128 k-points, light settings) to 2.6 min (24 atoms, 64 k-points, light settings) on 16 vCPUs, summing to 14 min.", "r²SCAN relaxation, 2 runs (spin-polarised): 59 s (24 atoms, 72 k-points, 5 steps) and 62 s (12 atoms, 135 k-points, 6 steps) on 16 vCPUs (Intel Xeon).", "r²SCAN single point with band energies (24 atoms, 144 k-points, bands at 135 k-points, spin-polarised): 2.7 min on 16 vCPUs (Intel Xeon).", "Together these used 5.0 vCPU-hours."]}}